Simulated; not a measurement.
{"formula": "Cs5SiP3", "space_group": "Pnma", "property": "large polarons", "method": {"name": "r²SCAN+rVV10, by Fröhlich's model and Feynman's solution of it, from the band masses, the Born charges and the vibrations at Γ, with the response to a field in r²SCAN", "program": "dft", "known_error": "In our tests on six simple semiconductors and halides, the electrons' coupling lay within 20% of the value that follows from measurements in five (listed by Devreese, arXiv:cond-mat/0004497) and was half of it in CuCl (whose measured phonon we took from memory), and holes, edges of d or f bands and compounds of Pb, Bi or Po weren't tested."}, "notes": ["Masses are in electron masses, at the polar phonons' energy from each band edge, and α is the Fröhlich coupling. The model leaves out short-range forces, which can trap a carrier whatever its α.", "Here k is in the reciprocal vectors of the cell that is given."], "caution": "Some of these results are doubtful; see the notes after them.", "values": {"electron_frohlich_coupling": 3.28, "electron_polaron_binding_meV": 66, "electron_polaron_mass_m_e": 3.3, "hole_frohlich_coupling": null, "hole_polaron_binding_meV": null, "hole_polaron_mass_m_e": null, "mean_longitudinal_polar_phonon_meV": 19}, "structure": {"cell": {"a": 14.034, "b": 5.961, "c": 15.394}, "sites": [["Cs", "4c", 0.0468, 0.25, 0.1543], ["Cs", "4c", 0.0625, 0.25, 0.4529], ["Cs", "4c", 0.1199, 0.25, 0.6884], ["Cs", "4c", 0.2762, 0.25, 0.2966], ["Cs", "4c", 0.3543, 0.25, 0.5513], ["Si", "4c", 0.2604, 0.25, 0.9367], ["P", "4c", 0.1062, 0.25, 0.9152], ["P", "4c", 0.3066, 0.25, 0.0723], ["P", "4c", 0.3634, 0.25, 0.8292]], "relaxed_in": "r²SCAN+rVV10", "starting_structure": "a measured one from the Crystallography Open Database"}, "ground_state": {"method": "r²SCAN+rVV10", "program": "dft", "energy_above_hull_meV_per_atom": 0, "magnetic_order": "none"}, "notes_on_the_results": {"notes": ["ε∞ is 5.55 and ε₀ is 11.5, and 1/ε∞ − 1/ε₀, as a mean over directions, is 0.0934. The longitudinal polar modes that screen most lie between 13 and 63 meV. One mean stands for them only roughly.", "Electrons, at a point near k = (0, 0.47, 0): the conductivity mass is 1.5, and α uses ⟨√m⟩² = 1.6, over 2 bands. Summed over the polar modes, α is 3.28, and with a mean phonon of 19 meV the length √(ħ/2mω) is 11.1 Å. The polaron is bound by 66.1 meV, and its mass is 3.3. With the band's anisotropy, the coupling adds to the polaron's mass, to first order, as α = 3.67 would in a round band. The bands' mixing, which is left out, would make the polaron heavier. By direction and band, the masses run from about 0.69 to 9.5 or more, so one mass stands for them only roughly. The band is no ellipsoid, and by a rough estimate its warping could change the polaron's mass by a tenth to a fifth.", "Holes, at a point near k = (0, 0, 0.33): the conductivity mass is 2.3, and α uses ⟨√m⟩² = 2.7, over 2 bands. Summed over the polar modes, α is 4.19, and with a mean phonon of 19 meV the length √(ħ/2mω) is 8.6 Å. The polaron is bound by 85.5 meV, and its mass is 9.0. With the band's anisotropy, the coupling adds to the polaron's mass, to first order, as α = 5.39 would in a round band. The bands' mixing, which is left out, would make the polaron heavier. By direction and band, the masses run from about 1.3 to 24 or more, so one mass stands for them only roughly. The band is no ellipsoid, and by a rough estimate its warping could change the polaron's mass by over a fifth. None of these numbers for the holes counts as a value, since in some directions their band turns back short of the energy at which its mass is fitted, so that the fitted masses jump from one direction to the next.", "Each band within 0.12 eV of an edge is calculated out to 0.4 Å⁻¹ from it, and interpolated smoothly between the calculated directions. The conductivity mass is from the carriers' mean squared speed in those bands, by Boltzmann's weights. Their kT is set to two fifths of the phonons' energy, so that a parabolic band's current would be carried at that energy.", "For the coupling and the range of masses, a band is taken as a parabola in each direction, which understates α and the polaron's mass where it flattens further out. Where it doesn't reach the phonons' energy, the parabola is fitted where it comes nearest to that, and is rough. In the coupling, a split-off band counts by its Boltzmann factor at 300 K, or is left out if it's over 0.04 eV away and flat in some direction. A polaron's mass is the conductivity mass times the factor that Feynman's whole solution gives for the ellipsoid that best fits its band.", "The lowest vibration at Γ, at 20 cm⁻¹, is too near zero to tell whether the crystal would distort.", "With so narrow a calculated gap, ε∞ and a light band's mass can be far off, and the polarons' values with them.", "The remaining notes are on the crystal's structure and ground state.", "At its size, the gap in r²SCAN+rVV10 is typically 20 to 40% too narrow, by our tests, and can be under half the real one."]}, "run_times": {"this_property": ["r²SCAN+rVV10 finite-difference Γ-point phonons with their ground state (36 atoms, 20 k-points): 18 min on 16 vCPUs (Intel Xeon).", "r²SCAN DFPT permittivity and Born charges with their ground state (36 atoms, 20 k-points, further k-points of its own for the field's response): 79 s on 16 vCPUs (Intel Xeon).", "r²SCAN+rVV10 single point with band energies, 4 runs (36 atoms, 8 k-points): from 10 s (bands at 1 k-point) to 96 s (bands at 99 k-points) on 16 vCPUs (Intel Xeon), summing to 3.5 min.", "Together these used 6.2 vCPU-hours."]}}